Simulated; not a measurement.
{"formula": "Gd3Ag3GeSi2", "space_group": "P-62m", "property": "Mössbauer parameters", "of": {"nucleus": "155Gd"}, "method": {"name": "r²SCAN", "program": "dft", "known_error": "In our tests its isomer shifts missed 17 measured ones by 0.02 mm/s on average, of a range of 0.7."}, "notes": ["The parameters are for atoms at rest. Velocities are for the γ ray of 86.5 keV. The coupling is eQVzz, for the ground level's tabulated quadrupole moment Q of +1270 mb (Stone, IAEA, INDC(NDS)-0833, 2021).", "The isomer shift is against a source in SmPd₃, from the density at the nucleus by a straight line that is fitted to the measured shifts of 17 sites. Thirteen of those sites are in closely related silicides, and none is in an oxide. In our tests on three metals, Vzz was 0.4 to 1.6 times the measured one.", "Spin–orbit coupling is left out, which can move the gradients at and beside Gd. In our tests it moved some heavy elements' by next to nothing, and Bi's in Bi₂Se₃ by over half.", "The gradients are those of the magnetic state, whose order, uneven filling of the orbitals or slight distortion can give a site a gradient or an asymmetry that the structure's symmetry forbids.", "A range runs over a site's atoms, which the magnetic state makes differ.", "The remaining notes are on the crystal's structure and ground state.", "r²SCAN can choose the wrong magnetic order in a metal."], "caution": "The crystal's structure or ground state is in some doubt; see the notes after the results.", "structure": {"cell": {"a": 7.119, "c": 4.244}, "sites": [["Gd", "3f", 0.416, 0, 0], ["Ag", "3g", 0.7439, 0, 0.5], ["Ge", "1a", 0, 0, 0], ["Si", "2d", "1/3", "2/3", 0.5]], "relaxed_in": "r²SCAN", "starting_structure": "a calculated one from the Open Quantum Materials Database"}, "values": {"sites": {"Gd": {"isomer_shift_mm_per_s": 0.46, "quadrupole_coupling_mm_per_s": {"from": 3.35, "to": 3.48}, "Vzz_1e21_V_per_m2": {"from": 7.61, "to": 7.9}, "asymmetry": 0.39, "Vzz_axis": "at right angles to c (towards a neighbouring Ge)"}}}, "ground_state": {"method": "r²SCAN", "program": "dft", "energy_above_hull_meV_per_atom": 0, "magnetic_order": "antiferromagnetic", "kind_of_order_is_decided_in_this_method": false}, "notes_on_the_results": {"notes": ["No hyperfine field is given, since in our tests at Eu and Gd its contact part was 3 to 8 times the whole measured field.", "The remaining notes are on the crystal's structure and ground state.", "The magnetic order is undecided, since the lowest states are too close to rank with confidence."]}, "run_times": {"this_property": ["r²SCAN single point with electric field gradients, 2 runs (18 atoms, spin-polarised): 1.9 min (240 k-points) and 3.6 min (504 k-points) on 16 vCPUs (Intel Xeon)."]}}